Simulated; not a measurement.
{"series": "Exchange of X in AgX with H2O, in the gas", "what_changes": "the ligand X", "about": "These values are gathered from the members' own records, and the series may have further members that aren't given here. A pair of members is compared in the methods that have both. The methods disagree on it if two put it in opposite orders, each by more than any stated margin, and it's otherwise too close to tell if one is within that margin. Signs are counted likewise. A percentage is null where the mean size is within the margin. Agreement between methods doesn't show that they're right.", "quantities": [{"quantity": "the reaction's enthalpy at 298 K, in kJ/mol", "methods_and_checks": ["Single points, in Gaussian bases, on PBE0-D3(BJ) structures, with shared vibrational and spin–orbit terms. CCSD(T) is in a triple-zeta basis, with MP2's correction to quadruple zeta. A member may never have been made. The check that follows covers only the members that are marked as within it. On 30 measured exchange enthalpies (nearly all the mean, per ligand, of replacing all of a centre's halides, methyls or hydrides with HF or water), ωB97M-V is off by a mean of 5 kJ/mol (11%), and passes the marks that were set beforehand."], "members": [{"member": "AgCp (X = Cp)", "ωB97M-V": 58.3, "PBE0-D3(BJ)": 74.0, "r²SCAN-D4": 70.7, "ωB97M(2)": 63.2, "CCSD(T)": 69.4}, {"member": "Ag(acac) (X = acac, acetylacetonato)", "ωB97M-V": 92.9, "PBE0-D3(BJ)": 83.9, "r²SCAN-D4": 81.8, "ωB97M(2)": 92.9, "CCSD(T)": 93.7}, {"member": "Ag(hfac) (X = hfac, hexafluoroacetylacetonato)", "ωB97M-V": 129.0, "PBE0-D3(BJ)": 120.1, "r²SCAN-D4": 117.6, "ωB97M(2)": 126.9, "CCSD(T)": 127.3}, {"member": "Ag(Me-amd) (X = Me-amd, N,N'-dimethylacetamidinato)", "ωB97M-V": 48.2, "PBE0-D3(BJ)": 49.1, "r²SCAN-D4": 47.1, "ωB97M(2)": 52.0, "CCSD(T)": 57.2}, {"member": "Ag(iPr-amd) (X = iPr-amd, N,N'-diisopropylacetamidinato)", "ωB97M-V": 54.5, "PBE0-D3(BJ)": 55.5, "r²SCAN-D4": 54.1, "ωB97M(2)": 60.2, "CCSD(T)": 66.6}, {"member": "Ag(dmap) (X = dmap, 1-dimethylamino-2-propoxo)", "ωB97M-V": 36.6, "PBE0-D3(BJ)": 35.0, "r²SCAN-D4": 39.4, "ωB97M(2)": 41.0, "CCSD(T)": 45.9}], "agreement": {"margin": 4.0, "all methods": {"on_each_member's_sign": {"agree": 6, "disagree": 0}, "on_each_pair's_order": {"agree": 14, "disagree": 0, "too_close_to_tell": 1}}, "PBE0-D3(BJ) against ωB97M-V": {"on_each_member's_sign": {"agree": 6, "disagree": 0}, "on_each_pair's_order": {"agree": 14, "disagree": 0, "too_close_to_tell": 1}, "mean_difference": -0.317, "mean_absolute_difference_as_percent_of_the_mean_size": 8.8, "mean_absolute_difference_in_changes_between_members_as_percent_of_their_mean_size": 26.0}, "r²SCAN-D4 against ωB97M-V": {"on_each_member's_sign": {"agree": 6, "disagree": 0}, "on_each_pair's_order": {"agree": 14, "disagree": 0, "too_close_to_tell": 1}, "mean_difference": -1.47, "mean_absolute_difference_as_percent_of_the_mean_size": 9.3, "mean_absolute_difference_in_changes_between_members_as_percent_of_their_mean_size": 26.9}, "ωB97M(2) against ωB97M-V": {"on_each_member's_sign": {"agree": 6, "disagree": 0}, "on_each_pair's_order": {"agree": 14, "disagree": 0, "too_close_to_tell": 1}, "mean_difference": 2.78, "mean_absolute_difference_as_percent_of_the_mean_size": 5.0, "mean_absolute_difference_in_changes_between_members_as_percent_of_their_mean_size": 9.1}, "CCSD(T) against ωB97M-V": {"on_each_member's_sign": {"agree": 6, "disagree": 0}, "on_each_pair's_order": {"agree": 14, "disagree": 0, "too_close_to_tell": 1}, "mean_difference": 6.77, "mean_absolute_difference_as_percent_of_the_mean_size": 10.5, "mean_absolute_difference_in_changes_between_members_as_percent_of_their_mean_size": 16.7}}}, {"quantity": "the saddle point's enthalpy over the separate reactants at 298 K, in kJ/mol", "methods_and_checks": ["Single points, in Gaussian bases, on PBE0-D3(BJ) structures, with shared vibrational and spin–orbit terms. CCSD(T) is in a triple-zeta basis, with MP2's correction to quadruple zeta. A member may never have been made. The check that follows covers only the members that are marked as within it. A check on 9 measured activation energies (of β-hydride elimination from alkyls of B, Al and Ga, and of the decay of SiH4, Si2H6 and GeH4) missed its marks, as only 5 gave a saddle in PBE0. With ωB97M-V added for such saddles, 9 of the same cases give one, and ωB97M-V is off by a mean of 10 kJ/mol (6.3%), and most on Si2H6, whose saddle lies under its products. Its changes between like molecules are 83% off, and too few are clear for a verdict. Any complex of the two reactants isn't calculated here. Where a Lewis acid meets a base such as NH3 or H2O, the barrier from their complex can be higher by 100 kJ/mol or more."], "members": [{"member": "AgCp (X = Cp)", "note": "In enthalpy the saddle lies below the separate products, so parting those takes more than this barrier.", "ωB97M-V": 11.5, "PBE0-D3(BJ)": 17.2, "r²SCAN-D4": 4.3, "ωB97M(2)": 12.4, "CCSD(T)": 21.3}, {"member": "Ag(Me-amd) (X = Me-amd, N,N'-dimethylacetamidinato)", "note": "The saddle lies below the separate reactants, which first bind to each other. In enthalpy the saddle lies below the separate products, so parting those takes more than this barrier.", "ωB97M-V": -63.0, "PBE0-D3(BJ)": -69.4, "r²SCAN-D4": -75.5, "ωB97M(2)": -63.5, "CCSD(T)": -61.1}, {"member": "Ag(iPr-amd) (X = iPr-amd, N,N'-diisopropylacetamidinato)", "note": "The saddle lies below the separate reactants, which first bind to each other. In enthalpy the saddle lies below the separate products, so parting those takes more than this barrier.", "ωB97M-V": -59.6, "PBE0-D3(BJ)": -65.7, "r²SCAN-D4": -73.1, "ωB97M(2)": -59.4, "CCSD(T)": -57.2}, {"member": "Ag(dmap) (X = dmap, 1-dimethylamino-2-propoxo)", "note": "The saddle lies below the separate reactants, which first bind to each other. In enthalpy the saddle lies below the separate products, so parting those takes more than this barrier.", "ωB97M-V": -63.6, "PBE0-D3(BJ)": -64.3, "r²SCAN-D4": -70.2, "ωB97M(2)": -62.8, "CCSD(T)": -61.9}], "agreement": {"margin": 4.0, "all methods": {"on_each_member's_sign": {"agree": 4, "disagree": 0}, "on_each_pair's_order": {"agree": 3, "disagree": 0, "too_close_to_tell": 3}}, "PBE0-D3(BJ) against ωB97M-V": {"on_each_member's_sign": {"agree": 4, "disagree": 0}, "on_each_pair's_order": {"agree": 3, "disagree": 0, "too_close_to_tell": 3}, "mean_difference": -1.88, "mean_absolute_difference_as_percent_of_the_mean_size": 9.6, "mean_absolute_difference_in_changes_between_members_as_percent_of_their_mean_size": 18.2}, "r²SCAN-D4 against ωB97M-V": {"on_each_member's_sign": {"agree": 4, "disagree": 0}, "on_each_pair's_order": {"agree": 3, "disagree": 0, "too_close_to_tell": 3}, "mean_difference": -9.95, "mean_absolute_difference_as_percent_of_the_mean_size": 20.1, "mean_absolute_difference_in_changes_between_members_as_percent_of_their_mean_size": 11.4}, "ωB97M(2) against ωB97M-V": {"on_each_member's_sign": {"agree": 4, "disagree": 0}, "on_each_pair's_order": {"agree": 3, "disagree": 0, "too_close_to_tell": 3}, "mean_difference": 0.35, "mean_absolute_difference_as_percent_of_the_mean_size": 1.2, "mean_absolute_difference_in_changes_between_members_as_percent_of_their_mean_size": 2.1}, "CCSD(T) against ωB97M-V": {"on_each_member's_sign": {"agree": 4, "disagree": 0}, "on_each_pair's_order": {"agree": 3, "disagree": 0, "too_close_to_tell": 3}, "mean_difference": 3.95, "mean_absolute_difference_as_percent_of_the_mean_size": 8.0, "mean_absolute_difference_in_changes_between_members_as_percent_of_their_mean_size": 10.8}}}]}